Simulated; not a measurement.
{"formula": "Ag2In2TeSe3", "space_group": "C2", "property": "point defect", "of": {"defect": "Co on In's site"}, "method": {"name": "DD-RSH-CAM supercell at one k-point, with the atoms held where r²SCAN+rVV10 left them after a search in PBEsol, and corrected for its size", "program": "VASP 6.6.1, with our DFT code for the band gap and the permittivities, and pydefect 0.10.1 for the correction", "known_error": "Only four levels of V to Ni in semiconductors were checked, which were 0.5 eV from measured ones on average and up to 1.2."}, "notes": ["Those differ slightly, which adds to the error of any difference between the runs, and can by itself fail a check.", "Where Co has a partly filled d or f shell, its levels are less sure, since its structures and spins come from semilocal functionals, and a hybrid too can misplace such a shell.", "An electron that might trap itself beside it wasn't sought. Only the nearest neighbours are listed, so longer bonds may be left out.", "The remaining notes are on the crystal's structure and ground state.", "r²SCAN+rVV10 puts Cu's and Ag's filled d levels too high, so such a compound's gap is typically 0.6 to 1.1 eV too narrow, and can close."], "caution": "Some of these results are doubtful; see the notes after them.", "values": {"host_band_gap_eV": 1.26, "stable_charges": [0, -1], "further_charges_may_be_stable": true, "transition_levels": [{"charges": "0/-1", "above_valence_band_eV": null, "below_conduction_band_eV": null}]}, "structure": {"cell": {"a": 13.485, "b": 6.165, "c": 6.248, "beta": 116.81}, "sites": [["Ag", "4c", 0.1331, 0, 0.8679], ["In", "4c", 0.1272, 0.5196, 0.3848], ["Te", "2a", 0, 0.2526, 0], ["Se", "2b", 0, 0.7603, 0.5], ["Se", "4c", 0.2507, 0.2659, 0.7412]], "relaxed_in": "r²SCAN+rVV10", "starting_structure": "a calculated one from the Open Quantum Materials Database"}, "ground_state": {"method": "r²SCAN+rVV10", "program": "our DFT code", "energy_above_hull_meV_per_atom": 8, "magnetic_order": "none"}, "notes_on_the_results": {"notes": ["Charges from +2 to −2 were calculated, in a supercell of 48 atoms whose images lie 11.5 Å apart. There, at one mean-value k-point, away from Γ, VASP relaxed 25 defect structures with PBEsol, and then, with r²SCAN+rVV10, the best at each charge that the defect held. A relaxation stops, often at its first step in the second functional, once it is predicted to gain under 4 meV more in the first or 8 meV in the second, and that gain is counted. One that runs out of steps may have up to 50 meV left. The size correction (after Kumagai and Oba) uses a static permittivity of 10.2 to 10.9 by axis, from our DFT code's perturbation theory with r²SCAN. That functional gives this crystal a direct gap of only 0.44 eV, so the permittivity is a rough one, from a coarse k-mesh that avoids the points of high symmetry.", "VASP then ran DD-RSH-CAM on four of the defect's structures and on the perfect cell, with the atoms held. Those are the states that were stable in r²SCAN or might become so, with any other spin that lay lowest in PBEsol but that neither of the two could hold, and the hybrid hasn't tested any other charge. The valence-band top is the perfect cell's highest level, moved by r²SCAN's step from its k-point to the true top, and the gap of 1.3 eV is DD-RSH-CAM's by our DFT code. These values leave out spin–orbit coupling, which narrows the ground state's gap by 0.08 eV. DD-RSH-CAM's share of exact exchange falls from 100% at short range to 11% at long range, which is the inverse of the crystal's electronic permittivity, and is half way between at 0.4 Å.", "As the Fermi level rises through the gap, the defect's charge goes from 0 to −1. (0/−1) isn't settled: at a charge of 0, a further hole may well be held like the one before it, but this method can't show by how much. It isn't known whether the defect can turn positive.", "Counting from the valence-band top, the study from r²SCAN+rVV10's energies, in HSE06's gap of 0.9 eV, has (0/−1) at 0.41 eV. That puts (0/−1) 0.51 eV below HSE06's conduction-band bottom.", "At a charge of −1, with three unpaired electrons and 97% of the atoms' spin on one Co, it has 3 Se at 2.38 Å and 1 Te at 2.58 Å, where In had 3 Se at 2.61 Å and 1 Te at 2.78 Å.", "In DD-RSH-CAM some of the charge is in a band at a charge of +1, so that state is left out.", "At a charge of 0, DD-RSH-CAM leaves a force of 1.3 eV/Å, net of any in the perfect cell, on an atom of a localised state that misses being stable by 0.26 eV, so that state might gain up to some tenths of an eV by relaxing.", "These further numbers aren't settled. By DD-RSH-CAM's own states, at +2, +1, 0 and −1, (0/−1) lies 0.21 eV inside the valence band. The energy of so spread a hole depends on the cell. At its one k-point, the perfect crystal's highest filled level lies 0.18 eV below the valence-band top, and the hole gains up to 0.19 eV by exchange with itself."]}, "run_times": {"this_property": ["Our DFT code, r²SCAN DFPT permittivity and Born charges with their ground state (8 atoms, 180 k-points, further k-points of its own for the field's response): 4.2 min on 16 vCPUs (AMD EPYC).", "Our DFT code, RPA@r²SCAN dielectric matrix at one q-point with its ground state (8 atoms, 4 k-points, 967 empty bands, 150 eV screening cutoff): 25 s on 16 vCPUs (AMD EPYC).", "Our DFT code, DD-RSH-CAM single point (8 atoms, 75 k-points): 3.1 min on 16 vCPUs (AMD EPYC).", "Our DFT code, DD-RSH-CAM's screened stand-in single point with band energies (8 atoms, 75 k-points, bands at 1 k-point): 2.9 min on 16 vCPUs (AMD EPYC).", "Our DFT code, r²SCAN single point, 2 runs (8 atoms): 10 s (36 k-points) and 22 s (180 k-points) on 4 vCPUs (AMD EPYC).", "Our DFT code, r²SCAN single point with band energies (8 atoms, 96 k-points, bands at 180 k-points): 14 s on 16 vCPUs (AMD EPYC).", "Our DFT code, r²SCAN single point with band energies, 3 runs (8 atoms, 96 k-points): from 13 s (bands at 6 k-points) to 16 s (bands at 15 k-points) on 4 vCPUs (AMD EPYC), summing to 43 s.", "Our DFT code, HSE06 single point with band energies (8 atoms, 75 k-points, bands at 1 k-point): 2.5 min on 16 vCPUs (AMD EPYC).", "Our DFT code, HSE06 single point (8 atoms, 75 k-points): 1.9 min on 16 vCPUs (AMD EPYC).", "Our DFT code, r²SCAN single point with band energies (8 atoms, 75 k-points, bands at 4 k-points): 13 s on 4 vCPUs (AMD EPYC).", "Our DFT code, r²SCAN DFPT permittivity and Born charges with their ground state (8 atoms, 32 k-points): 1.9 min on 16 vCPUs (AMD EPYC).", "Our DFT code, r²SCAN DFPT Γ-point phonons with their ground state (8 atoms, 32 k-points): 12 min on 16 vCPUs (AMD EPYC).", "pydefect, finite-size charge corrections, 30 runs: 2 to 3 s each on 4 vCPUs, summing to 66 s.", "Its runs, timed or not, include those on the perfect crystal, and the semilocal search for the defect's structures."]}}